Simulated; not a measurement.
{"formula": "PbSb2O6", "space_group": "P-31m", "property": "Seebeck coefficient against doping and temperature", "of": {"carriers": "electrons"}, "method": {"name": "Boltzmann equation at a constant relaxation time, on r²SCAN's bands with spin–orbit coupling", "program": "The DFT code and BoltzTraP2 26.3.1", "known_error": "In our only tests with gaps over 1 eV in r²SCAN, on three oxides and TiCoSb, whose gaps reach 2.2 eV, it fell short of all 14 measured coefficients, typically by a third."}, "notes": ["BoltzTraP2 interpolated the bands from 142 k-points that symmetry leaves distinct, and misses further points near the edges by about 1 meV.", "Each mass is that of one parabolic band with as many electrons and the same conductivity or Seebeck coefficient.", "The values without an axis are for grains of all orientations side by side.", "While one sign of carrier conducts, the coefficient depends on how the relaxation time changes with energy, and not on its length. The second set of values has scattering in proportion to the density of states, which in doped crystals missed measurements by more, nearly always falling short, and sometimes had the wrong sign.", "The highest power factor is sought among the dopings of 10¹⁷ to 10²¹ per cm³ that give the coefficient the carriers' own sign, and leave the Fermi level within 0.5 eV of the gap.", "Doping only moves the Fermi level in the static crystal's bands, which is crude at 10²¹ per cm³. Phonon drag and polarons are left out, and whether the crystal can be so doped or so heated isn't calculated.", "The remaining notes are on the crystal's structure and ground state.", "The gap in r²SCAN is typically 20 to 30% too narrow, by our tests.", "With spin–orbit coupling a gap in r²SCAN is usually too narrow, so it needn't be nearer the real one than the gap without."], "caution": "Some of these results are doubtful; see the notes after them.", "structure": {"cell": {"a": 5.318, "c": 5.409}, "sites": [["Pb", "1a", 0, 0, 0], ["Sb", "2d", "1/3", "2/3", 0.5], ["O", "6k", 0.3792, 0, 0.2959]], "relaxed_in": "r²SCAN", "starting_structure": "a measured one from the Crystallography Open Database"}, "values": {"net_doping_per_cm3": [1e+18, 1e+19, 1e+20, 1e+21], "seebeck_coefficient_microvolt_per_K": {"300 K": [-382, -193, -60, null], "600 K": [-473, -279, -112, null], "900 K": [-528, -332, -153, null]}, "seebeck_coefficient_with_scattering_by_density_of_states_microvolt_per_K": {"300 K": [-330, -149, -33, null], "600 K": [-420, -227, -69, null], "900 K": [-472, -276, -101, null]}, "seebeck_coefficient_by_axis_microvolt_per_K": {"a": {"300 K": [-382, -194, -60, null], "600 K": [-474, -280, -112, null], "900 K": [-530, -333, -154, null]}, "c": {"300 K": [-380, -192, -58, null], "600 K": [-471, -276, -109, null], "900 K": [-525, -329, -149, null]}}, "conductivity_over_relaxation_time_1e18_per_ohm_m_s": {"300 K": [0.066, 0.65, 5.9, null], "600 K": [0.062, 0.62, 5.7, null], "900 K": [0.059, 0.58, 5.5, null]}, "conductivity_over_relaxation_time_by_axis_1e18_per_ohm_m_s": {"a": {"300 K": [0.073, 0.72, 6.6, null], "600 K": [0.069, 0.69, 6.4, null], "900 K": [0.066, 0.65, 6.2, null]}, "c": {"300 K": [0.051, 0.51, 4.5, null], "600 K": [0.048, 0.47, 4.3, null], "900 K": [0.044, 0.44, 4.1, null]}}, "fermi_level_above_the_conduction_band_bottom_eV": {"300 K": [-0.05, 0.02, 0.17, null], "600 K": [-0.15, -0.03, 0.16, null], "900 K": [-0.28, -0.1, 0.13, null]}, "conductivity_mass_in_electron_masses": {"300 K": [0.43, 0.43, 0.48, null], "600 K": [0.45, 0.46, 0.49, null], "900 K": [0.48, 0.48, 0.52, null]}, "seebeck_mass_in_electron_masses": {"300 K": [0.42, 0.42, 0.44, null], "600 K": [0.43, 0.43, 0.44, null], "900 K": [0.44, 0.44, 0.45, null]}, "highest_power_factor_over_relaxation_time_1e10_W_per_m_K2_s": {"300 K": 2.7, "600 K": 7.2, "900 K": 13}, "doping_at_that_power_factor_per_cm3": {"300 K": 2e+19, "600 K": 7e+19, "900 K": 1e+20}, "seebeck_coefficient_at_that_power_factor_microvolt_per_K": {"300 K": -134, "600 K": -135, "900 K": -140}, "gap_of_these_bands_eV": 2.5}, "ground_state": {"method": "r²SCAN", "program": "dft", "energy_above_hull_meV_per_atom": 0, "magnetic_order": "none"}, "notes_on_the_results": {"notes": ["The bands have a gap of 2.50 eV, against a gap of 2.61 eV without spin–orbit coupling.", "Within 0.3 eV of their bottom, the conduction bands have minima at A (one valley). Valleys with a barrier of under 15 meV between them count as one.", "A null Seebeck coefficient at one doping is where the Fermi level would lie over 0.5 eV beyond the gap, which wasn't calculated."]}, "run_times": {"this_property": ["r²SCAN+SOC single point with band energies, 2 runs (9 atoms, 81 k-points): 9 s (bands at 44 k-points) and 11 s (bands at 121 k-points) on 16 vCPUs (AMD EPYC).", "r²SCAN+SOC single point with band energies (9 atoms, 81 k-points, bands at 17 k-points): 14 s on 4 vCPUs (AMD EPYC).", "BoltzTraP2, band interpolation and Boltzmann transport (9 atoms, 2 bands, 142 irreducible k-points): 4 s on 4 vCPUs (AMD EPYC).", "BoltzTraP2, band interpolation and search for valleys (9 atoms, 2 bands, 142 irreducible k-points): 3 s on 4 vCPUs (AMD EPYC).", "Together these used 6.7 vCPU-minutes."]}}